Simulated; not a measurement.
{"formula": "NaMo3Se3", "space_group": "P6_3/m", "property": "relaxed structure and formation energy", "method": {"name": "r²SCAN", "program": "dft", "known_error": "On compounds other than oxides and halides in our tests, it missed measured formation enthalpies by 0.06 eV per atom and volumes by 1.6% on average. Its competing phases and elements may have used one too. Put on one zero, their energies agreed within 0.13 meV per atom in nine of ten, but about one magnetic run in fifty ended in another state."}, "notes": ["A learned potential took the relaxation's first steps, and DFT finished it. No distortion of lower symmetry was looked for, except any that an order of spins or orbitals brings, so the crystal may be unstable against one.", "The hull is built from a list of measured and predicted phases of these elements, in the same method. Most of those were relaxed by a learned potential and then loosely by DFT, which in a few left the potential's cell as it was.", "In our tests the cohesive energies of 22 transition metals missed by 0.4 eV per atom on average, and a compound carries its elements' errors in proportion.", "The formation energy is relative to bcc Na, bcc Mo and trigonal Se.", "Our list of phases has no other structure of this formula, so none was compared."], "caution": "Some of these results are doubtful; see the notes after them.", "values": {"formation_energy_eV_per_atom": -0.755, "energy_above_hull_meV_per_atom": 0, "cohesive_energy_eV_per_atom": 4.4, "band_gap_eV": 0.0, "states_at_fermi_level_per_eV_per_atom": 0.011, "unenhanced_sommerfeld_coefficient_mJ_per_K2_per_mol_of_atoms": 0.03, "density_g_per_cm3": 6.08, "volume_Å3_per_atom": 21.37, "magnetic_order": "none", "dimensions_of_bonding": 3, "is_polar": false, "nearest_neighbours_Å": {"Mo–Se": 2.63, "Na–Se": 3.24}, "neighbours": {"Na": "9 Se (6 at 3.24 and 3 at 3.52 Å) [NaSe₉ tricapped trigonal prism]", "Mo": "4 Se (2 at 2.63 and 2 at 2.71 Å) and 6 Mo (2 at 2.63 and 4 at 2.71 Å)", "Se": "4 Mo (2 at 2.63 and 2 at 2.71 Å) and 3 Na (2 at 3.24 and 1 at 3.52 Å)"}, "shortest_distances_of_other_pairs_Å": {"Na–Mo": 3.64}, "lowest_mixture_of_other_formulas": [{"formula": "Na3Mo6Se8", "space_group": "P-1", "share_of_atoms": 0.809, "formation_energy_eV_per_atom": -0.819, "structure_is_from": "our own calculations"}, {"formula": "Mo", "share_of_atoms": 0.119}, {"formula": "MoSe2", "space_group": "P6_3/mmc", "share_of_atoms": 0.071, "formation_energy_eV_per_atom": -0.746, "structure_is_from": "the Materials Project"}], "energy_above_that_mixture_meV_per_atom": -39}, "structure": {"cell": {"a": 8.782, "c": 4.48}, "sites": [["Na", "2c", "1/3", "2/3", 0.25], ["Mo", "6h", 0.0452, 0.1913, 0.25], ["Se", "6h", 0.382, 0.2923, 0.25]], "relaxed_in": "r²SCAN", "before_relaxation": {"source": "a calculated one from the Materials Project", "space_group": "P6_3/m", "cell": {"a": 8.778, "c": 4.485}, "sites": [["Na", "2c", "1/3", "2/3", 0.25], ["Mo", "6h", 0.0435, 0.1911, 0.25], ["Se", "6h", 0.3814, 0.295, 0.25]]}}, "notes_on_the_results": {"notes": ["The states at the Fermi level are averaged over about 0.1 eV. The mesh of k-points doesn't resolve so few, so they and the Sommerfeld coefficient are only rough.", "Through its 9 Se, Na shares faces with 2 Na and 3 Mo, edges with 6 Na and 6 Mo, and corners with 15 Mo. Through its 4 Se, Mo shares a face with 1 Na, edges with 2 Na and 4 Mo, and corners with 5 Na and 4 Mo (Mo–Se–Mo 60 to 112°).", "The relaxed crystal is itself among the listed phases, one from the Materials Project, and the Materials Project or the COD lists a sample in its space group.", "No lower state came from starting with parallel spins.", "It has no gap, as the valence and conduction bands overlap, by at least 0.05 eV.", "Its bands, in r²SCAN, touch or overlap only slightly, and that functional can close a real gap."]}, "run_times": {"relaxation_and_ground_state": ["r²SCAN single point, 4 runs (14 atoms): from 12 s (45 k-points, spin-polarised) to 23 s (128 k-points, spin-polarised, light settings) on 4 vCPUs (AMD EPYC), summing to 67 s.", "r²SCAN single point, 2 runs (14 atoms): 10 s (360 k-points) and 11 s (396 k-points) on 16 vCPUs (AMD EPYC).", "r²SCAN relaxation (14 atoms, 112 k-points, 5 steps): 9 s on 16 vCPUs (AMD EPYC).", "r²SCAN single point with band energies, 2 runs (14 atoms, 112 k-points): 11 s (bands at 58 k-points) and 26 s (bands at 332 k-points) on 16 vCPUs (AMD EPYC).", "r²SCAN single point with band energies (14 atoms, 112 k-points, bands at 10 k-points): 12 s on 4 vCPUs (AMD EPYC).", "Together these used 23 vCPU-minutes."]}}